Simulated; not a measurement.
{"property": "how strain changes a point defect's energies", "host": "B2 NiAl", "formula": "NiAl", "defect": "Hf on a site of Al", "symbol": "Hf_Al", "method": "Plane-wave PAW DFT, in a supercell of 128 sites with 6×6×6 k-points, Methfessel–Paxton smearing of 0.2 eV and the defect's own symmetry, at 0 K and without vibrations, dispersion or spin–orbit coupling. It started on that site and was rattled and relaxed, and no other site was searched. PBEsol relaxed the atoms to 0.005 eV/Å without strain, and to 0.01 at each strain of the series. r²SCAN and RPBE each moved the atoms again, without strain. Each method has its own lattice and elastic constants, and its cutoff's middle is 390 eV in PBEsol, 570 eV in r²SCAN and 390 eV in RPBE. Each relaxed cell was searched for lower electronic states of that symmetry. A strained one starts from the unstrained structure and magnetic order, so another form may come lower under strain. Dipoles come from the stress less the perfect supercell's, averaged over the defect's own symmetry.", "known_error": "On about 4×4×4 k-points the main method (PBEsol, or RPBE in Fe, Co and Ni) missed 63 measured volumes of solutes and vacancies in elemental metals by just over 25% of their mean size on average, with every clear sign right, which narrowly fails a mark that was set beforehand. It was worst in iron and for both vacancies that were checked, whose contractions came out about twice the measured ones. No compound was checked. The series' departures from straight lines depend on the k-mesh, and are unsure.", "definitions": "Strain and stress are positive in tension. The conventional cell's a lies along x and its b in the plane of x and y, and tensors are listed as xx, yy, zz, yz, xz and xy. The elastic dipole is minus the formation energy's slope in the strain, with the atoms' chemical potentials fixed. The relaxation volume is that energy's slope in the pressure, where 1 Å³ is 6.24 meV/GPa. It's the crystal's change of volume at a fixed number of sites. An atom's listed neighbours are only its nearest, and may leave out bonds that are over about a tenth longer. Under biaxial strain the crystal is a film on the named plane with a free face, and under uniaxial stress a bar along the named direction with free sides, both by linear elasticity.", "notes": [], "host_crystal": {"space_group": "Pm-3m", "a_b_c_Å": {"PBEsol": [2.862, 2.862, 2.862], "r²SCAN": [2.864, 2.864, 2.864], "RPBE": [2.916, 2.916, 2.916]}, "volume_per_atom_Å3": {"PBEsol": 11.72, "r²SCAN": 11.74, "RPBE": 12.4}, "bulk_modulus_GPa": {"PBEsol": 173, "r²SCAN": 176, "RPBE": 149}, "elastic_constants_in_PBEsol_GPa": {"C11": 225, "C12": 147, "C44": 128}}, "structure_in_PBEsol": {"point_group_within_0.04_Å": "m-3m", "in_words": "One Hf has 8 Ni at 2.55 Å, and lies on a site of Al, which in the perfect crystal has 8 neighbours at a mean 2.48 Å.", "nearest_atoms_Å": ["Hf 0.00 0.00 0.00", "Ni -1.47 -1.47 -1.47", "Ni -1.47 -1.47 1.47", "Ni 1.47 -1.47 -1.47", "Ni 1.47 -1.47 1.47", "Ni -1.47 1.47 -1.47", "Ni 1.47 1.47 -1.47", "Ni -1.47 1.47 1.47", "Ni 1.47 1.47 1.47"]}, "Bader_charges_and_volumes_in_PBEsol": "Hf +1.31 e and 12.5 Å³; the perfect host's Al +1.74 e and 6.2 Å³; the perfect host's Ni -1.74 e and 17.2 Å³", "elastic_dipole_eV": {"PBEsol": [9.5, 9.5, 9.5, 0.0, 0.0, 0.0], "r²SCAN": [10.2, 10.2, 10.2, 0.0, 0.0, 0.0], "RPBE": [9.0, 9.0, 9.0, 0.0, 0.0, 0.0]}, "relaxation_volume_Å3": {"PBEsol": 8.8, "r²SCAN": 9.3, "RPBE": 9.7}, "slopes_of_the_formation_energy": {"meV_per_%_of_biaxial_strain": {"(0 0 1)": {"PBEsol": -66, "r²SCAN": -74, "RPBE": -62}}, "meV_per_%_of_strain_under_uniaxial_stress": {"[1 0 0]": {"PBEsol": -20, "r²SCAN": -23, "RPBE": -19}}}, "agreement_of_the_methods": "Each of the defect's volumes and slopes has 3 methods. Of the 3 that aren't close to zero, they agree on every sign, and their range is a median 16% of the largest size.", "series_in_PBEsol": {"hydrostatic_pressure": {"volume_change_%": [-1.5, 0.0, 1.5], "pressure_GPa": [2.68, 0.0, -2.5], "defect": {"change_in_formation_energy_meV": [146, 0, -139], "mean_distance_from_Hf_to_its_8_nearest_Ni_Å": [2.537, 2.55, 2.562]}}, "biaxial_strain_on_(0 0 1)": {"strain_%": [-2.0, -1.0, 0.0, 1.0, 2.0], "stress_GPa": [-3.42, -1.75, 0.0, 1.86, 3.87], "volume_change_per_unit_strain": 0.69, "defect": {"change_in_formation_energy_meV": [155, 72, 0, -59, -104], "mean_distance_from_Hf_to_its_8_nearest_Ni_Å": [2.539, 2.544, 2.55, 2.556, 2.562]}}, "uniaxial_stress_along_[1 0 0]": {"strain_%": [-1.0, 0.0, 1.0], "stress_GPa": [-1.16, 0.0, 1.02], "volume_change_per_unit_strain": 0.21, "defect": {"change_in_formation_energy_meV": [22, 0, -18], "mean_distance_from_Hf_to_its_8_nearest_Ni_Å": [2.548, 2.55, 2.551]}}}, "run_times": ["PBEsol relaxation, in the DFT code (128 atoms): 56 s on 32 vCPUs (Intel Xeon).", "PBEsol relaxation and search for lower states of the perfect supercell, in the DFT code (128 atoms): 56 s on 32 vCPUs (AMD EPYC).", "PBEsol relaxation and search for lower states, in the DFT code (128 atoms): 204 s on 32 vCPUs (Intel Xeon).", "PBEsol relaxations and searches for lower states under strain of the perfect supercell, in the DFT code, 3 runs (128 atoms): 116 to 393 s each on 32 vCPUs (AMD EPYC).", "PBEsol relaxations and searches for lower states under strain, in the DFT code, 3 runs (128 atoms): 167 to 854 s each on 32 vCPUs (AMD EPYC, Intel Xeon).", "r²SCAN relaxation and search for lower states of the perfect supercell, in the DFT code (128 atoms): 123 s on 32 vCPUs (AMD EPYC).", "r²SCAN relaxation and search for lower states, in the DFT code (128 atoms): 440 s on 32 vCPUs (Intel Xeon).", "RPBE relaxation and search for lower states of the perfect supercell, in the DFT code (128 atoms): 76 s on 32 vCPUs (AMD EPYC).", "RPBE relaxation and search for lower states, in the DFT code (128 atoms): 179 s on 32 vCPUs (Intel Xeon)."]}